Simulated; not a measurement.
{"material": "LaNi2Si", "structure_type": "space group R-3m", "space_group": "R-3m (166)", "method": "Plane-wave PAW DFT, on a perfect, fully ordered crystal. r²SCAN, PBEsol and RPBE each relaxed it at 0 K within its space group, and searched its primitive cell for a lower electronic or magnetic state. Each keeps its own lattice. The main method is r²SCAN, whose lattice and moments any further method takes, with no such search. Spin–orbit coupling is left out unless it's named. Each film or square line is a flawless single crystal at 295 K, with the bulk's bands, and with walls that are assumed to scatter every electron diffusely. Grain boundaries, liners, surface states and confinement are left out, so the narrowest widths only show that model's limit. It's solved in the relaxation-time approximation, in which each state takes the transport time of the nearest patch of the Fermi surface in the bulk's full Boltzmann solution for scattering by phonons. A mean is over 192 evenly spread orientations, as for long grains in series.", "lab_check": "This model passed its lab check on elemental metals' films. With diffuse faces the main method differed from 16 measured rises in resistivity of thin single-crystal films, of 6 elemental metals and nearly all from one laboratory, by 39% on average (12 too low), where our limit for passing is 50%, and gave about half of the one magnet's. It differed from 12 less certain values by a factor of 1.5 on average. An earlier study of this model missed a stricter limit on more films. Lines are unchecked. No compound has a firm check.", "conventional_cell_by_method": {"r²SCAN": {"a_A": 3.9846, "c_A": 15.1535}, "PBEsol": {"a_A": 3.9712, "c_A": 14.8793}, "RPBE": {"a_A": 4.0572, "c_A": 15.2432}}, "primitive_cell_in_r²SCAN": {"vectors_A": [[1.9923, 1.1502, 5.0512], [-1.9923, 1.1502, 5.0512], [0.0, -2.3005, 5.0512]], "fractional_sites": [["La", 0.0, 0.0, 0.0], ["Ni", 0.1976, 0.1976, 0.1976], ["Ni", 0.8024, 0.8024, 0.8024], ["Si", 0.5, 0.5, 0.5]]}, "largest_difference_from_a_fuller_solution_on_the_Cartesian_axes_at_5_to_20_nm_percent": {"r²SCAN": 2.0, "PBEsol": 2.1, "RPBE": 2.3, "r²SCAN with spin–orbit coupling": 2.1}, "widths_nm": [2, 3, 4, 5, 7, 10, 15, 20, 30, 50], "mean_resistivity_uohm_cm": {"r²SCAN": {"bulk": 23.4, "film": [61.2, 49.6, 43.5, 39.6, 35.0, 31.5, 28.7, 27.3, 25.9, 24.8], "line": [105.0, 77.7, 64.2, 55.9, 46.4, 39.3, 33.7, 31.0, 28.3, 26.3]}, "PBEsol": {"bulk": 24.6, "film": [58.6, 48.0, 42.5, 39.0, 34.9, 31.7, 29.2, 28.0, 26.8, 25.9], "line": [96.2, 72.5, 60.5, 53.2, 44.8, 38.5, 33.6, 31.3, 28.9, 27.1]}, "RPBE": {"bulk": 26.2, "film": [63.7, 52.0, 45.8, 42.0, 37.4, 33.9, 31.2, 29.8, 28.5, 27.5], "line": [106.0, 79.2, 65.8, 57.8, 48.5, 41.5, 36.1, 33.5, 30.9, 28.9]}, "r²SCAN with spin–orbit coupling": {"bulk": 23.6, "film": [61.5, 49.8, 43.7, 39.8, 35.2, 31.6, 28.8, 27.4, 26.0, 25.0], "line": [105.0, 78.0, 64.4, 56.2, 46.7, 39.5, 33.9, 31.2, 28.5, 26.4]}}, "least_and_most_of_the_orientations_tried_in_r²SCAN_uohm_cm": {"film": {"5 nm": [16.7, 74.0], "10 nm": [14.4, 59.2], "20 nm": [13.2, 52.5]}, "line": {"5 nm": [24.7, 94.3], "10 nm": [18.6, 70.2], "20 nm": [15.4, 58.3]}}, "by_top_face_in_r²SCAN_uohm_cm": {"(0001), with the current along [11-20]": {"film": {"5 nm": 16.7, "10 nm": 14.4, "20 nm": 13.2}, "line": {"5 nm": 28.0, "10 nm": 19.9, "20 nm": 15.8}}, "(0001), with the current at right angles to [11-20]": {"film": {"5 nm": 16.7, "10 nm": 14.4, "20 nm": 13.2}, "line": {"5 nm": 25.0, "10 nm": 18.7, "20 nm": 15.4}}, "(10-10), with the current along [-12-10]": {"film": {"5 nm": 23.6, "10 nm": 17.8, "20 nm": 14.8}, "line": {"5 nm": 28.0, "10 nm": 19.9, "20 nm": 15.8}}, "(10-10), with the current at right angles to [-12-10]": {"film": {"5 nm": 70.7, "10 nm": 59.1, "20 nm": 52.5}, "line": {"5 nm": 90.2, "10 nm": 70.0, "20 nm": 58.3}}, "(11-20), with the current along [1-10-1]": {"film": {"5 nm": 63.3, "10 nm": 52.6, "20 nm": 46.3}, "line": {"5 nm": 93.2, "10 nm": 66.1, "20 nm": 52.6}}, "(11-20), with the current at right angles to [1-10-1]": {"film": {"5 nm": 26.5, "10 nm": 22.6, "20 nm": 20.3}, "line": {"5 nm": 39.1, "10 nm": 28.3, "20 nm": 22.9}}, "(10-11), with the current along [-12-10]": {"film": {"5 nm": 23.7, "10 nm": 17.9, "20 nm": 14.9}, "line": {"5 nm": 27.9, "10 nm": 19.8, "20 nm": 15.8}}, "(10-11), with the current at right angles to [-12-10]": {"film": {"5 nm": 74.0, "10 nm": 59.2, "20 nm": 51.5}, "line": {"5 nm": 92.9, "10 nm": 69.5, "20 nm": 56.9}}}, "mean_resistivity_of_a_10_nm_line": {"range_across_methods_as_percent_of_their_mean": 7.5, "over_copper's_in_the_same_functional": {"r²SCAN": 4.84, "PBEsol": 4.8, "RPBE": 4.78, "r²SCAN with spin–orbit coupling": 4.86}}, "mean_resistivity_of_a_5_nm_line": {"range_across_methods_as_percent_of_their_mean": 8.1, "over_copper's_in_the_same_functional": {"r²SCAN": 3.85, "PBEsol": 3.71, "RPBE": 3.74, "r²SCAN with spin–orbit coupling": 3.87}}, "run_times": ["r²SCAN relaxation of the crystal, with a search for lower electronic states, in the DFT code (4 atoms): 102 s on 32 vCPUs (Intel Xeon).", "PBEsol relaxation of the crystal, with a search for lower electronic states, in the DFT code (4 atoms): 47 s on 32 vCPUs (AMD EPYC).", "RPBE relaxation of the crystal, with a search for lower electronic states, in the DFT code (4 atoms): 75 s on 32 vCPUs (AMD EPYC).", "r²SCAN phonons and phonon-limited resistivity, in the DFT code (4 atoms): 1,628 s on 32 vCPUs (Intel Xeon).", "PBEsol phonons and phonon-limited resistivity, in the DFT code (4 atoms): 842 s on 32 vCPUs (Intel Xeon).", "RPBE phonons and phonon-limited resistivity, in the DFT code (4 atoms): 957 s on 32 vCPUs (AMD EPYC).", "r²SCAN with spin–orbit coupling phonons and phonon-limited resistivity, in the DFT code (4 atoms): 7,192 s on 32 vCPUs (AMD EPYC 9755)."]}